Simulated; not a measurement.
{"formula": "PdSiSe3", "space_group": "C2/m", "property": "orbital make-up of the electronic states", "method": {"name": "r²SCAN+rVV10, with Löwdin's projections of the states", "program": "our DFT code", "known_error": "In our tests on 61 crystals, our DFT code and VASP agreed within 0.05 eV on a centre and 1 point on a share nine times in ten, but another choice of orbitals often changes a share by 10 to 60% of itself, and typically moves a centre by 0.1 eV, or by 0.3 for an early metal's d and 0.7 for a metal's p."}, "notes": ["Our DFT code projects the states on free atoms' orbitals, made orthogonal by Löwdin's method, and our own script averages over energy, so counts and shares are approximate.", "A shell's centre is the mean energy of the middle 80% of its filled states, over all its element's atoms, and its marks are the means around their 10% and 90% points. Its count includes its share of the bonds, so a formally empty shell has one too.", "Energies are from the valence-band top, and states are counted down to −12 eV, or −17 for Si 3p and Se 4p. A shell may have gaps between its marks, so its centre is a mean and needn't be a level. Weight in a distant band can pull a mark far out, and the centre too.", "The shares of the highest filled and the lowest empty state are means over any states that are degenerate with them. Those within 0.3 eV can differ, since a flatter band nearby can outweigh that state.", "The rest of the states lies in shells that aren't named, such as most elements' outer s, or in no orbital, as between the atoms. Most metals' empty p shells aren't projected on, so their neighbours' counts and shares take in part of that weight.", "These states are calculated without spin–orbit coupling, which would split Se 4p.", "The remaining notes are on the crystal's structure and ground state.", "The gap in r²SCAN+rVV10 is typically 20 to 30% too narrow, by our tests."], "caution": "The crystal's structure or ground state is in some doubt; see the notes after the results.", "values": {"filled_shells": {"Pd 4d": {"electrons_per_atom": 9.0, "centre_eV": -2.24, "lower_mark_eV": -4.5, "upper_mark_eV": -0.7}, "Si 3p": {"electrons_per_atom": 2.3, "centre_eV": null, "lower_mark_eV": null, "upper_mark_eV": -2.2}, "Se 4p": {"electrons_per_atom": 4.4, "centre_eV": -2.88, "lower_mark_eV": -5.8, "upper_mark_eV": -0.6}}, "shares_within_0.3_eV_of_the_valence_band_top_percent": {"Se 4p": 60, "Pd 4d": 34, "Si 3p": 1, "the rest": 5}, "shares_within_0.3_eV_of_the_conduction_band_bottom_percent": {"Se 4p": 54, "Pd 4d": 32, "Si 3p": 5, "the rest": 8}, "shares_of_the_highest_filled_state_percent": {"Se 4p": 70, "Pd 4d": 26, "the rest": 4}, "shares_of_the_lowest_empty_state_percent": {"Se 4p": 48, "Pd 4d": 35, "Si 3p": 7, "the rest": 9}}, "structure": {"cell": {"a": 14.611, "b": 3.579, "c": 9.483, "beta": 105.62}, "sites": [["Pd", "4i", 0.1099, 0, 0.4717], ["Si", "4i", 0.4145, 0, 0.1965], ["Se", "4i", 0.1286, 0, 0.9604], ["Se", "4i", 0.321, 0, 0.3548], ["Se", "4i", 0.4242, 0, 0.7116]], "relaxed_in": "r²SCAN+rVV10", "starting_structure": "a calculated one from the Alexandria database"}, "ground_state": {"method": "r²SCAN+rVV10", "program": "our DFT code", "energy_above_hull_meV_per_atom": 0, "magnetic_order": "none"}, "notes_on_the_results": {"notes": ["Part of Si 3p lies far down, among the s bands, which pull its lower mark down to −13.3 eV, and can pull its centre too, which comes out at −6.03 eV, so neither is given as a value.", "The remaining notes are on the crystal's structure and ground state.", "The crystal's relaxation moved far from the starting structure."]}, "run_times": {"this_property": ["Our DFT code, r²SCAN+rVV10 single point with density of states (10 atoms, 147 k-points, 1,536-point k-mesh for the density of states): 41 s on 16 vCPUs (AMD EPYC)."]}}